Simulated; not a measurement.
{"formula": "ScInBr4", "space_group": "C2/m", "property": "spin–orbit splittings at the band edges", "method": {"name": "r²SCAN with spin–orbit coupling", "program": "dft", "known_error": "In our tests on 11 semiconductors with no atom heavier than tellurium, r²SCAN's split-off energies were typically 5% under the measured ones (in Carrier and Wei, arXiv:cond-mat/0403409), while its gaps are usually too narrow, and its spin splittings have had only one test against measurement (Sakano et al., arXiv:1205.3005)."}, "notes": ["The bands, and so the gap, were made self-consistent with spin–orbit coupling, with no atom moved.", "The crystal has an inversion, which with time reversal keeps every level twofold, so no band's spins are split.", "Coordinates of k are in the reciprocal axes of the conventional cell.", "The remaining notes are on the crystal's structure and ground state.", "The gap of a halide in r²SCAN+rVV10 is typically 25 to 35% too narrow, by our tests."], "values": {"r²SCAN_gap_without_the_coupling_eV": 1.61, "r²SCAN_gap_with_the_coupling_eV": 1.59, "valence_top_at": "zone-boundary point k = (0, 0, 0.5)", "conduction_bottom_at": "zone-boundary point k = (1, 0, −0.5)", "valence_spin_splitting_meV": 0, "valence_spin_splitting_coefficient_α_eV_Å": 0, "conduction_spin_splitting_meV": 0, "conduction_spin_splitting_coefficient_α_eV_Å": 0}, "structure": {"cell": {"a": 12.365, "b": 3.932, "c": 8.118, "beta": 106.42}, "sites": [["Sc", "2a", 0, 0, 0], ["In", "2d", 0, 0.5, 0.5], ["Br", "4i", 0.1371, 0, 0.3092], ["Br", "4i", 0.3789, 0, 0.0891]], "relaxed_in": "r²SCAN+rVV10", "starting_structure": "a calculated one from the Alexandria database"}, "ground_state": {"method": "r²SCAN+rVV10", "program": "dft", "energy_above_hull_meV_per_atom": 50, "magnetic_order": "none"}, "notes_on_the_results": {"notes": ["Without the coupling, neither edge is a threefold level that lies clear of the other bands, so no split-off energy is given."]}, "run_times": {"this_property": ["r²SCAN single point, 2 runs (6 atoms): 6 s (60 k-points) and 11 s (225 k-points) on 4 vCPUs (Intel Xeon).", "r²SCAN single point with band energies, 5 runs (6 atoms, 60 k-points): from 6 s (bands at 28 k-points) to 12 s (bands at 88 k-points) on 4 vCPUs (Intel Xeon), summing to 39 s.", "r²SCAN+SOC single point with band energies (6 atoms, 60 k-points, with a search for the band edges over many further k-points): 9 s on 16 vCPUs (Intel Xeon).", "Together these used 6.1 vCPU-minutes."]}}